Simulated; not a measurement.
{"formula": "CrMoO3", "space_group": "R-3", "property": "band gap and magnetic moments under pressure", "method": {"name": "r²SCAN+U (U = 1 eV on Cr and 2.7 eV on Mo), from cells of slightly less and more volume with the shape and atoms relaxed, at 0 K", "program": "our DFT code", "known_error": "In our tests of r²SCAN on nine mostly stiff crystals without moments, the gap's dE/d ln V was on average 1.0 eV from the measured one and its dE/dP 7 meV per GPa, though a soft crystal's error per GPa can be many times that, and those tests say nothing of a magnet's slopes."}, "notes": ["The remaining notes are on the crystal's structure and ground state.", "In r²SCAN+U, our DFT code puts Mo₂O₃, of which our lists have no measured sample, 0.2 eV per Mo below a mixture of Mo and MoO₂, with the metal at its fitted energy. VASP, whose U acts on other orbitals, puts it 0.1 eV above. So the energy of a reaction in which trivalent Mo changes its valence is unsure by a few tenths of an eV per Mo, which can bear on the energy above the hull.", "The gap in r²SCAN+U may be too narrow, but a U on Mo or W can also open a gap in a crystal that is really a metal.", "r²SCAN+U can choose the wrong magnetic order, or give one to a crystal that really has none."], "caution": "Some of these results are doubtful; see the notes after them.", "structure": {"cell": {"a": 5.094, "c": 14.424}, "sites": [["Cr", "6c", 0, 0, 0.1552], ["Mo", "6c", 0, 0, 0.3468], ["O", "18f", 0.0118, 0.3138, 0.7553]], "relaxed_in": "r²SCAN+U (U = 1 eV on Cr and 2.7 eV on Mo)", "starting_structure": "a calculated one from the Open Quantum Materials Database"}, "values": {"gap_slope_with_pressure_meV_per_GPa": -0.3, "gap_slope_with_log_volume_eV": 0.07, "least_direct_gap_slope_with_log_volume_eV": null, "log_moment_slope_with_log_volume": 0.46, "hydrostatic_bulk_modulus_GPa": 213}, "ground_state": {"method": "r²SCAN+U", "program": "our DFT code", "energy_above_hull_meV_per_atom": 2, "band_gap_eV": 2.93, "magnetic_order": "antiferromagnetic"}, "notes_on_the_results": {"notes": ["With 2% less and more volume (steps of 0.02 in ln V), and the shape and atoms relaxed, in the same magnetic order, the pressure changes by +4.43 and −4.08 GPa, which is a bulk modulus of 213 GPa. Each 1% of volume changes a by 0.39% and c by 0.22%.", "The r²SCAN+U gap changes by −5 meV when squeezed and by −2 meV when stretched, so dE/d ln V is 0.07 eV and dE/dP is −0.3 meV per GPa. The two sides differ, so that slope is rough.", "The least direct gap changes by −9 meV when squeezed and by −7 meV when stretched. Those make no single slope. The squeezed side alone gives a dE/d ln V of 0.45 eV and the stretched side −0.34, and neither counts as a result.", "The integral of the spin density's size, which is 1.14 μB per atom, changes by −0.94% when squeezed and by +0.90% when stretched, so d ln m/d ln V is 0.46.", "A slope of under 1 eV in the volume is within the method's error, so even its sign is unsure.", "The remaining notes are on the crystal's structure and ground state.", "A U works against bonds between atoms of Mo or W, and favours moments in their place: in our tests with r²SCAN, it removed the pairs of MoO₂'s measured structure, and took the real La₂Mo₂O₇ from 9 to 67 meV per atom above the hull. Here such atoms have moments and lie near enough to bond, so those moments, the structure and any gap may be false, and the crystal may seem more stable than it is."]}, "run_times": {"this_property": ["Our DFT code, r²SCAN+U relaxation in a fixed cell, 5 runs (10 atoms, 432 k-points, spin-polarised): from 17 s (2 steps) to 53 s (4 steps) on 16 vCPUs, summing to 2.2 min.", "Our DFT code, r²SCAN+U single point with band energies, 3 runs (10 atoms, 432 k-points, spin-polarised): from 10 s (bands at 41 k-points) to 16 s (bands at 55 k-points) on 16 vCPUs (AMD EPYC), summing to 42 s.", "Together these used 46 vCPU-minutes."]}}